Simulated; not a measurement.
{"material": "NaNbO₃/LaAlO₃ on LaAlO₃(001)", "family": "junctions of perovskite oxides", "design": {"substrate": "LaAlO3", "face": "001", "first": "NaNbO3", "second": "LaAlO3"}, "junction": "NaNbO₃/LaAlO₃ on LaAlO₃(001)", "structure": "perovskite", "substrate": "LaAlO₃", "face": "(001)", "method": {"program": "dft", "version": "0.2.0 for most permittivities and relaxations of superlattices", "settings": "PAW at 520 eV. Each layer is relaxed in r²SCAN as a strained bulk crystal. Its band edges are those of a dielectric-dependent hybrid, which is PBE0 with its share of exact exchange set once to the inverse of the layer's electronic permittivity in r²SCAN. r²SCAN adds the shifts from a finer k-mesh and from spin–orbit coupling. The potentials at the atoms of an r²SCAN superlattice line up the two layers, whose middles are held while the interfaces relax, and the barriers are the mean of its two interfaces'."}, "check_against_measurements": {"summary": "The barrier for holes was compared with five measured junctions (Schafranek et al., 2011; Treske et al., 2015; Baniecki et al., 2017; Kim et al., 2019; Hoffmann et al., 2026), which are too few for a verdict. Two of the five are photoemission values that their authors think 0.3 and 0.4 eV too small, and two more junctions were left out since laboratories disagree. Its mean error was 0.58 eV in a value, more than the measured values' mean size of 0.34 eV, and 0.43 eV in a change between two junctions, which beats predicting no change (0.73 eV) only through one of the five. Two barriers calculated as 1.1 eV were measured as 0.16 and 0.30 eV, and one calculated as −0.54 eV as 0.15 eV. HSE06, which hadn't been chosen beforehand, did better on the same five, with 0.37 eV in a value and 0.16 eV in a change. The barrier for electrons did worse than predicting no change, with a mean error of 1.2 eV on six junctions, whose values were derived from valence offsets and gaps, or from tunnelling fits that their authors call underestimates (Kim et al., 2017 and 2019; Cho et al., 2021). Alloys and the gaps are unchecked.", "properties": {"barrier for holes": {"bar": "missed, with too few cases, an error in a change of 0.43 eV, against a bar of 0.35 and 0.73 for predicting no change, and an error in a value of 0.58 eV, against a bar of 0.17", "least_change_taken_as_resolved": "0.75 eV"}}, "failed": {"barrier for electrons": "an error in a change of 0.83 eV, against a bar of 0.13 and 0.27 for predicting no change"}}, "warnings": "An alloy is one small ordered cell, the interfaces are undoped, and the atoms don't vibrate. Whether a layer could be grown, or would relax its strain, separate or take another structure, is untested. Each bulk layer keeps a centre of inversion, so a ferroelectric is calculated unpolarised. The superlattice's free planes can polarise. In five junctions with a titanate, barring their moves in the plane changed the r²SCAN line-up by up to 0.05 eV. Relaxed in the DFT code's r²SCAN, eleven alloys' lattice constants lay from 0.1% below to 0.8% above the interpolated ones, so an alloy's strains can be out by that much. Two B cations in equal amounts are in rock-salt order, whose gap may be far from a random alloy's. The layers share an AO plane at one interface and a BO₂ plane at the other, and the barriers are the mean of the two. Those planes leave no charge even where the cations' valences differ, so any electron gas is left out.", "definitions": "The barrier for electrons is the second layer's conduction edge less the first's, and that for holes is the first's valence edge less the second's. Of the four methods, the last is the result, and the only one that the check against measurements speaks of. The substrate only sets the lattice in the plane. Strain is positive under tension, against a lattice that in an alloy is interpolated linearly between calculated ones.", "barriers_from_the_first_layer_into_the_second_eV": {"r²SCAN": {"electrons": 2.174, "holes": -0.425}, "HSE06": {"electrons": 2.083, "holes": -0.356}, "dielectric-dependent hybrid": {"electrons": 2.204, "holes": -0.083}, "that hybrid with spin–orbit coupling": {"electrons": 2.236, "holes": -0.085}}, "calculated_alignment": "between straddling and staggered, as one barrier is under 0.1 eV", "layers": [{"material": "NaNbO₃", "is_an_ordered_model_of_an_alloy": false, "strains_along_the_cell_vectors_in_the_plane_percent": [-2.35, -2.35], "principal_strains_in_the_plane_percent": [-2.35, -2.35], "strain_along_the_growth_percent": 1.3, "mean_bonds_A": {"Nb–O": 1.973}, "mean_B_O_B_angles_degrees": {"in the plane": 150.4, "across the plane": 160.7}, "electronic_permittivity_r2scan": 5.56, "share_of_exact_exchange": 0.18, "orbitals_of_the_edges_r2scan": {"valence": {"O 2p": 0.995}, "conduction": {"O 2p": 0.019, "Nb 4d": 0.981}}, "gap_eV": {"r²SCAN": 2.49, "HSE06": 3.409, "dielectric-dependent hybrid": 3.557, "that hybrid with spin–orbit coupling": 3.529}, "structure_before_relaxing_A": {"symbols": ["O", "O", "O", "O", "O", "O", "O", "O", "O", "O", "O", "O", "Nb", "Nb", "Nb", "Nb", "Na", "Na", "Na", "Na"], "cell": [[5.363, 0.0, 0.0], [0.0, 5.363, 0.0], [0.0, 0.0, 7.878562]], "positions": [[1.206675, 1.474825, -0.196961], [3.888175, 1.206675, 0.196961], [1.474825, 4.156325, -0.196961], [4.156325, 3.888175, 0.196961], [0.268155, 0.0, 1.96964], [2.413345, 2.6815, 1.96964], [1.206675, 1.474825, 4.136241], [3.888175, 1.206675, 3.74232], [1.474825, 4.156325, 4.136241], [4.156325, 3.888175, 3.74232], [-0.268155, 0.0, 5.908921], [2.949655, 2.6815, 5.908921], [0.0, 0.0, 0.0], [2.6815, 2.6815, 0.0], [0.0, 0.0, 3.939281], [2.6815, 2.6815, 3.939281], [2.6815, 0.0, 1.96964], [0.0, 2.6815, 1.96964], [2.6815, 0.0, 5.908921], [0.0, 2.6815, 5.908921]]}, "structure_after_relaxing_A": {"symbols": ["O", "O", "O", "O", "O", "O", "O", "O", "O", "O", "O", "O", "Nb", "Nb", "Nb", "Nb", "Na", "Na", "Na", "Na"], "cell": [[5.363, 0.0, 0.0], [0.0, 5.363, 0.0], [0.0, 0.0, 7.867957]], "positions": [[1.029749, 1.64925, 7.624571], [3.711249, 1.03225, 0.243386], [1.651751, 4.33075, 7.624571], [4.333251, 3.71375, 0.243386], [0.322551, 0.088293, 1.966989], [2.358949, 2.769793, 1.966989], [1.029749, 1.64925, 4.177364], [3.711249, 1.03225, 3.690593], [1.651751, 4.33075, 4.177364], [4.333251, 3.71375, 3.690593], [5.040449, -0.088293, 5.900968], [3.004051, 2.593207, 5.900968], [0.0, 0.0, 0.0], [2.6815, 2.6815, 0.0], [0.0, 0.0, 3.933978], [2.6815, 2.6815, 3.933978], [2.672214, -0.144061, 1.966989], [0.009286, 2.537439, 1.966989], [2.690786, 0.144061, 5.900968], [-0.009286, 2.825561, 5.900968]]}}, {"material": "LaAlO₃", "is_an_ordered_model_of_an_alloy": false, "strains_along_the_cell_vectors_in_the_plane_percent": [0.0, 0.0], "principal_strains_in_the_plane_percent": [-0.0, -0.0], "strain_along_the_growth_percent": -0.12, "mean_bonds_A": {"Al–O": 1.902}, "mean_B_O_B_angles_degrees": {"in the plane": 171.7, "across the plane": 168.6}, "electronic_permittivity_r2scan": 4.4, "share_of_exact_exchange": 0.227, "orbitals_of_the_edges_r2scan": {"valence": {"O 2p": 0.941, "La 5d": 0.051}, "conduction": {"O 2s": 0.064, "O 2p": 0.017, "La 5d": 0.891, "La 4f": 0.027}}, "gap_eV": {"r²SCAN": 4.238, "HSE06": 5.136, "dielectric-dependent hybrid": 5.679, "that hybrid with spin–orbit coupling": 5.68}, "structure_before_relaxing_A": {"symbols": ["O", "O", "O", "O", "O", "O", "O", "O", "O", "O", "O", "O", "Al", "Al", "Al", "Al", "La", "La", "La", "La"], "cell": [[5.363, 0.0, 0.0], [0.0, 5.363, 0.0], [0.0, 0.0, 7.584]], "positions": [[1.206675, 1.474825, -0.189611], [3.888175, 1.206675, 0.189611], [1.474825, 4.156325, -0.189611], [4.156325, 3.888175, 0.189611], [0.268135, 0.0, 1.896], [2.413365, 2.6815, 1.896], [1.206675, 1.474825, 3.981611], [3.888175, 1.206675, 3.602389], [1.474825, 4.156325, 3.981611], [4.156325, 3.888175, 3.602389], [-0.268135, 0.0, 5.688], [2.949635, 2.6815, 5.688], [0.0, 0.0, 0.0], [2.6815, 2.6815, 0.0], [0.0, 0.0, 3.792], [2.6815, 2.6815, 3.792], [2.6815, 0.0, 1.896], [0.0, 2.6815, 1.896], [2.6815, 0.0, 5.688], [0.0, 2.6815, 5.688]]}, "structure_after_relaxing_A": {"symbols": ["O", "O", "O", "O", "O", "O", "O", "O", "O", "O", "O", "O", "Al", "Al", "Al", "Al", "La", "La", "La", "La"], "cell": [[5.363, 0.0, 0.0], [0.0, 5.363, 0.0], [0.0, 0.0, 7.57505]], "positions": [[1.338779, 1.342792, 7.438268], [4.020279, 1.338708, 0.136782], [1.342721, 4.024292, 7.438268], [4.024221, 4.020208, 0.136782], [0.189403, 0.000193, 1.893763], [2.492097, 2.681693, 1.893763], [1.338779, 1.342792, 3.924307], [4.020279, 1.338708, 3.650743], [1.342721, 4.024292, 3.924307], [4.024221, 4.020208, 3.650743], [5.173597, -0.000193, 5.681288], [2.870903, 2.681307, 5.681288], [0.0, -0.0, 0.0], [2.6815, 2.6815, 0.0], [0.0, -0.0, 3.787525], [2.6815, 2.6815, 3.787525], [2.685952, -0.001027, 1.893763], [-0.004452, 2.680473, 1.893763], [2.677048, 0.001027, 5.681288], [0.004452, 2.682527, 5.681288]]}}], "superlattice": {"thicknesses_A": {"LaAlO₃": 20.8, "NaNbO₃": 25.6}, "atoms_held": [1, 3, 6, 8, 11, 14, 17, 20, 23, 26, 29, 31, 34, 36, 39, 42, 45, 48, 51, 53, 56, 59, 63, 66, 70, 73, 76, 79, 82, 85, 89, 92, 95, 98, 102, 105, 108, 111, 115, 118], "structure_before_relaxing_A": {"symbols": ["O", "O", "O", "O", "O", "O", "O", "O", "O", "O", "O", "O", "O", "O", "O", "O", "O", "O", "O", "O", "O", "O", "O", "O", "O", "O", "O", "O", "O", "O", "O", "O", "O", "Al", "Al", "Al", "Al", "Al", "Al", "Al", "Al", "Al", "Al", "Al", "La", "La", "La", "La", "La", "La", "La", "La", "La", "La", "La", "O", "O", "O", "O", "O", "O", "O", "O", "O", "O", "O", "O", "O", "O", "O", "O", "O", "O", "O", "O", "O", "O", "O", "O", "O", "O", "O", "O", "O", "O", "O", "O", "O", "O", "O", "O", "O", "O", "O", "Nb", "Nb", "Nb", "Nb", "Nb", "Nb", "Nb", "Nb", "Nb", "Nb", "Nb", "Nb", "Nb", "Na", "Na", "Na", "Na", "Na", "Na", "Na", "Na", "Na", "Na", "Na", "Na", "Na"], "cell": [[5.363, 0.0, 0.0], [0.0, 5.363, 0.0], [0.0, 0.0, 46.402248]], "positions": [[1.338779, 1.342792, 46.265466], [1.338779, 1.342792, 7.438268], [1.338779, 1.342792, 15.013318], [4.020279, 1.338708, 7.711832], [4.020279, 1.338708, 15.286882], [1.342721, 4.024292, 46.265466], [1.342721, 4.024292, 7.438268], [1.342721, 4.024292, 15.013318], [4.024221, 4.020208, 7.711832], [4.024221, 4.020208, 15.286882], [0.189403, 0.000193, 1.893763], [0.189403, 0.000193, 9.468813], [0.189403, 0.000193, 17.043863], [2.492097, 2.681693, 1.893763], [2.492097, 2.681693, 9.468813], [2.492097, 2.681693, 17.043863], [1.338779, 1.342792, 3.924307], [1.338779, 1.342792, 11.499357], [1.338779, 1.342792, 19.074407], [4.020279, 1.338708, 3.650743], [4.020279, 1.338708, 11.225793], [4.020279, 1.338708, 18.800843], [1.342721, 4.024292, 3.924307], [1.342721, 4.024292, 11.499357], [1.342721, 4.024292, 19.074407], [4.024221, 4.020208, 3.650743], [4.024221, 4.020208, 11.225793], [4.024221, 4.020208, 18.800843], [5.173597, 5.362807, 5.681288], [5.173597, 5.362807, 13.256338], [2.870903, 2.681307, 5.681288], [2.870903, 2.681307, 13.256338], [2.870903, 2.681307, 20.831388], [0.0, 0.0, -0.0], [0.0, 0.0, 7.57505], [0.0, 0.0, 15.1501], [2.6815, 2.6815, 7.57505], [2.6815, 2.6815, 15.1501], [0.0, 0.0, 3.787525], [0.0, 0.0, 11.362575], [0.0, 0.0, 18.937625], [2.6815, 2.6815, 3.787525], [2.6815, 2.6815, 11.362575], [2.6815, 2.6815, 18.937625], [2.685952, 5.361973, 1.893763], [2.685952, 5.361973, 9.468813], [2.685952, 5.361973, 17.043863], [5.358548, 2.680473, 1.893763], [5.358548, 2.680473, 9.468813], [5.358548, 2.680473, 17.043863], [2.677048, 0.001027, 5.681288], [2.677048, 0.001027, 13.256338], [0.004452, 2.682527, 5.681288], [0.004452, 2.682527, 13.256338], [0.004452, 2.682527, 20.831388], [1.029749, 1.64925, 22.554991], [1.029749, 1.64925, 30.422948], [1.029749, 1.64925, 38.290905], [3.711249, 1.03225, 23.041763], [3.711249, 1.03225, 30.90972], [3.711249, 1.03225, 38.777677], [3.711249, 1.03225, 0.243386], [1.651751, 4.33075, 22.554991], [1.651751, 4.33075, 30.422948], [1.651751, 4.33075, 38.290905], [4.333251, 3.71375, 23.041763], [4.333251, 3.71375, 30.90972], [4.333251, 3.71375, 38.777677], [4.333251, 3.71375, 0.243386], [0.322551, 0.088293, 24.765366], [0.322551, 0.088293, 32.633323], [0.322551, 0.088293, 40.50128], [2.358949, 2.769793, 24.765366], [2.358949, 2.769793, 32.633323], [2.358949, 2.769793, 40.50128], [1.029749, 1.64925, 26.975741], [1.029749, 1.64925, 34.843698], [1.029749, 1.64925, 42.711655], [3.711249, 1.03225, 26.48897], [3.711249, 1.03225, 34.356927], [3.711249, 1.03225, 42.224884], [1.651751, 4.33075, 26.975741], [1.651751, 4.33075, 34.843698], [1.651751, 4.33075, 42.711655], [4.333251, 3.71375, 26.48897], [4.333251, 3.71375, 34.356927], [4.333251, 3.71375, 42.224884], [5.040449, 5.274707, 20.831388], [5.040449, 5.274707, 28.699345], [5.040449, 5.274707, 36.567302], [5.040449, 5.274707, 44.435259], [3.004051, 2.593207, 28.699345], [3.004051, 2.593207, 36.567302], [3.004051, 2.593207, 44.435259], [0.0, 0.0, 22.798377], [0.0, 0.0, 30.666334], [0.0, 0.0, 38.534291], [2.6815, 2.6815, 22.798377], [2.6815, 2.6815, 30.666334], [2.6815, 2.6815, 38.534291], [2.6815, 2.6815, 0.0], [0.0, 0.0, 26.732355], [0.0, 0.0, 34.600312], [0.0, 0.0, 42.468269], [2.6815, 2.6815, 26.732355], [2.6815, 2.6815, 34.600312], [2.6815, 2.6815, 42.468269], [2.672214, 5.218939, 24.765366], [2.672214, 5.218939, 32.633323], [2.672214, 5.218939, 40.50128], [0.009286, 2.537439, 24.765366], [0.009286, 2.537439, 32.633323], [0.009286, 2.537439, 40.50128], [2.690786, 0.144061, 20.831388], [2.690786, 0.144061, 28.699345], [2.690786, 0.144061, 36.567302], [2.690786, 0.144061, 44.435259], [5.353714, 2.825561, 28.699345], [5.353714, 2.825561, 36.567302], [5.353714, 2.825561, 44.435259]]}, "structure_after_relaxing_A": {"symbols": ["O", "O", "O", "O", "O", "O", "O", "O", "O", "O", "O", "O", "O", "O", "O", "O", "O", "O", "O", "O", "O", "O", "O", "O", "O", "O", "O", "O", "O", "O", "O", "O", "O", "Al", "Al", "Al", "Al", "Al", "Al", "Al", "Al", "Al", "Al", "Al", "La", "La", "La", "La", "La", "La", "La", "La", "La", "La", "La", "O", "O", "O", "O", "O", "O", "O", "O", "O", "O", "O", "O", "O", "O", "O", "O", "O", "O", "O", "O", "O", "O", "O", "O", "O", "O", "O", "O", "O", "O", "O", "O", "O", "O", "O", "O", "O", "O", "O", "Nb", "Nb", "Nb", "Nb", "Nb", "Nb", "Nb", "Nb", "Nb", "Nb", "Nb", "Nb", "Nb", "Na", "Na", "Na", "Na", "Na", "Na", "Na", "Na", "Na", "Na", "Na", "Na", "Na"], "cell": [[5.363, 0.0, 0.0], [0.0, 5.363, 0.0], [0.0, 0.0, 46.402248]], "positions": [[1.189495, 1.440924, 46.252606], [1.338779, 1.342792, 7.438268], [1.333651, 1.346771, 15.014208], [4.020279, 1.338708, 7.711832], [4.014764, 1.333896, 15.275085], [1.42305, 4.180715, 46.250279], [1.342721, 4.024292, 7.438268], [1.342148, 4.024453, 14.99596], [4.024221, 4.020208, 7.711832], [4.022984, 4.020563, 15.258455], [0.227439, 0.008936, 1.910964], [0.189403, 0.000193, 9.468813], [0.174973, -0.025362, 17.023913], [2.456314, 2.687735, 1.93733], [2.492097, 2.681693, 9.468813], [2.511436, 2.704337, 17.024282], [1.363883, 1.313822, 3.958807], [1.338779, 1.342792, 11.499357], [1.326961, 1.352672, 18.99508], [4.040035, 1.361026, 3.66189], [4.020279, 1.338708, 11.225793], [4.058402, 1.375889, 18.767171], [1.313408, 3.993631, 3.958195], [1.342721, 4.024292, 11.499357], [1.319284, 3.999927, 19.047255], [3.995593, 4.040561, 3.660507], [4.024221, 4.020208, 11.225793], [4.036248, 4.007261, 18.812141], [5.164435, 5.36255, 5.68916], [5.173597, 5.362807, 13.256338], [2.876926, 2.681686, 5.694679], [2.870903, 2.681307, 13.256338], [2.84824, 2.584781, 20.87057], [-0.023967, 0.011506, -0.070968], [0.0, 0.0, 7.57505], [-0.003851, -0.002858, 15.141907], [2.6815, 2.6815, 7.57505], [2.685124, 2.684396, 15.14211], [0.001794, -0.004568, 3.801914], [0.0, 0.0, 11.362575], [0.006644, 0.00476, 18.905887], [2.674331, 2.678192, 3.826556], [2.6815, 2.6815, 11.362575], [2.677604, 2.674665, 18.906457], [2.671169, 5.349026, 1.937299], [2.685952, 5.361973, 9.468813], [2.688371, 5.361264, 17.074921], [5.348463, 2.661403, 1.936271], [5.358548, 2.680473, 9.468813], [5.366839, 2.683135, 16.993596], [2.678211, -0.004927, 5.70347], [2.677048, 0.001027, 13.256338], [0.002063, 2.676426, 5.703826], [0.004452, 2.682527, 13.256338], [0.005458, 2.690174, 20.584715], [0.952823, 1.719159, 22.682186], [1.029749, 1.64925, 30.422948], [1.014208, 1.678438, 38.27294], [3.688824, 1.015029, 23.067182], [3.711249, 1.03225, 30.90972], [3.71507, 1.081746, 38.799554], [3.947632, 1.234998, 0.238309], [1.659503, 4.349343, 22.559918], [1.651751, 4.33075, 30.422948], [1.658959, 4.35373, 38.269682], [4.363103, 3.67367, 22.921381], [4.333251, 3.71375, 30.90972], [4.29575, 3.749617, 38.804757], [4.134984, 3.963849, 0.233922], [0.299434, 0.026352, 24.777805], [0.322551, 0.088293, 32.633323], [0.343351, 0.10972, 40.489021], [2.402587, 2.819029, 24.77845], [2.358949, 2.769793, 32.633323], [2.283642, 2.808014, 40.474753], [1.050201, 1.62428, 26.953637], [1.029749, 1.64925, 34.843698], [1.009857, 1.69126, 42.708971], [3.702233, 1.011844, 26.487056], [3.711249, 1.03225, 34.356927], [3.725083, 1.094229, 42.18371], [1.653272, 4.314957, 27.006117], [1.651751, 4.33075, 34.843698], [1.655814, 4.365001, 42.714687], [4.366845, 3.678055, 26.528424], [4.333251, 3.71375, 34.356927], [4.290574, 3.773761, 42.194714], [5.145648, 5.404968, 20.865512], [5.03286, 5.280053, 28.700602], [5.040449, 5.274707, 36.567302], [5.057896, 5.317959, 44.454192], [3.013304, 2.575617, 28.703261], [3.004051, 2.593207, 36.567302], [3.009664, 2.626385, 44.380852], [0.046413, -0.032982, 22.797887], [0.0, 0.0, 30.666334], [0.019687, -0.048429, 38.603095], [2.702143, 2.618457, 22.820803], [2.6815, 2.6815, 30.666334], [2.650638, 2.637846, 38.47365], [2.66111, 2.696051, -0.192926], [-0.035832, 0.04629, 26.74404], [0.0, 0.0, 34.600312], [-0.003934, -0.049139, 42.5853], [2.696025, 2.74362, 26.756572], [2.6815, 2.6815, 34.600312], [2.624814, 2.639656, 42.329127], [2.643021, 5.229952, 24.790192], [2.672214, 5.218939, 32.633323], [2.700549, 5.190006, 40.488991], [0.031215, 2.567829, 24.782454], [0.009286, 2.537439, 32.633323], [-0.059541, 2.487039, 40.499307], [2.710008, -0.001286, 20.560127], [2.674533, 0.170805, 28.709917], [2.690786, 0.144061, 36.567302], [2.672545, 0.085404, 44.480197], [5.369574, 2.840089, 28.696238], [5.353714, 2.825561, 36.567302], [5.346444, 2.76285, 44.485677]]}}, "run_times": ["r²SCAN relaxation of a strained layer in the DFT code, 4 runs (20 atoms): 16 to 36 s each on 16 vCPUs (AMD EPYC, Intel Xeon).", "r²SCAN bands and permittivity of a strained layer in the DFT code, 2 runs (20 atoms): 59 to 68 s each on 16 vCPUs (AMD EPYC).", "r²SCAN, HSE06, dielectric-dependent hybrid and spin–orbit levels of a strained layer in the DFT code, 2 runs (20 atoms): 105 to 112 s each on 16 vCPUs (AMD EPYC).", "r²SCAN relaxation of the superlattice (120 atoms): 330 s on 16 vCPUs (Intel Xeon)."]}